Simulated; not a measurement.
{"material": "amorphous SiO₂/largely crystalline HfO₂ with an oxide layer of 50% Ba and 50% Dy", "family": "dipole layers between amorphous silica and largely crystalline hafnia", "design": {"dopant": "Dy", "codopant": "Ba", "share": 50}, "added_cations_1e14_per_cm2": {"Ba": 3.63, "Dy": 3.63}, "method": "Learned potentials made this structure. NEP89 quenched the two films, and PET-MAD relaxed them, and then, with every mass set to 25 u, melted the middle of the stack at 5000 K, held it at 3200 K for 4.5 ps, cooled it to 1400 K in 9 ps and then to 100 K, and relaxed it. r²SCAN in our DFT code at 500 eV (PAW, Γ point, dipole correction) then relaxed it for up to 12 steps, towards 0.12 eV/Å. Atoms tagged 0 stayed where the potentials put them, and those tagged 2 moved as one body. The undoped stacks' and crystalline oxides' values were calculated beforehand in our DFT code, with the same PAW files. A threshold shift is the vacuum step of a blank, which is the same stack with a layer of HfO₂, less this stack's. The learned potential is poor for open 4f shells, so it melted Y in place of Dy, and only the DFT relaxation tells the two apart. There Dy is trivalent, with its 4f electrons held in the core, so their levels are left out of the gap.", "check_against_measurements": "This method missed its check: for six elements, differences between mean shifts were 0.32 V off, where 0.25 was allowed and predicting no change gives 0.44. That supports a large change's direction, and not its size. The other quantities are unchecked. No measured shift was compared for Ba. Measured with Dy alone, in other stacks: about −0.25 V from a 1 nm cap, of which an unknown share reached the interface (Van Elshocht et al., Journal of Vacuum Science and Technology B 27, 209, 2009).", "limits": "There is no silicon channel, gate metal or fixed charge, and the layer was put at the interface by hand. The potentials have no explicit long-range electrostatics. PET-MAD's energies favour large dipoles more than r²SCAN's do, so it probably exaggerates differences between layers. The slab's free faces can set its gap. The melt's height is fixed by an assumed volume for each oxide, which the added thickness mostly repeats.", "note": "This is one small glass. Its step scatters from glass to glass by 0.6 to 1.2 V, depending on the layer, so only the mean of many is a prediction. A state's shares are as our DFT code divides it among the atoms, and another division would give other shares.", "caution": "Some of these results are doubtful; see the notes after them.", "zero_of_the_shifts": "The blank only adds HfO₂ to HfO₂, which should shift nothing, yet its vacuum step lies 0.26 ± 0.05 V from that of the stack with no layer, for an unknown cause. So the zero of these shifts is unsure by about that much, and those from the blank were mostly more negative than the measured ones.", "threshold_shift_of_all_cells_V": {"mean": -0.98, "standard_error": 0.08, "cells": 128, "mean_from_the_stack_with_no_layer": -0.715}, "r2SCAN": {"vacuum_step_hafnia_less_silica_eV": -0.617, "slab_gap_eV": 4.38, "highest_filled_state_shares": {"O": 0.95, "Si": 0.0, "Hf": 0.05, "Dy": 0.0, "Ba": 0.0}, "lowest_empty_state_shares": {"O": 0.68, "Si": 0.12, "Hf": 0.05, "Dy": 0.05, "Ba": 0.1}, "threshold_shift_V": -1.023, "largest_force_left_eV_per_angstrom": 0.073, "dopants": {"Ba": {"effective_coordination_number": 5.61, "oxygen_bond_angstrom": 2.76, "share_of_its_oxygens_on_Si": 0.36, "share_of_its_oxygens_on_Hf": 0.73}, "Dy": {"effective_coordination_number": 5.12, "oxygen_bond_angstrom": 2.259, "share_of_its_oxygens_on_Si": 0.29, "share_of_its_oxygens_on_Hf": 0.71}}, "Si_O_Si_bridges": 44, "oxygens_on_one_Si": 8, "O_O_bonds": 0}, "HSE06_on_that_structure": {"vacuum_step_hafnia_less_silica_eV": -0.736, "slab_gap_eV": 5.352}, "structure_from_the_learned_potentials": {"cell_angstrom": [10.5, 10.5, 29.0], "elements": "O O Si O Si O Si O O O O Si O Si O O Si O O O O O O Si O O O O Si O O O Si Si Si O O Si O O Si O Si O O Si Si O O Si O Si Si O Si Si O O O O O O O O O O O Si O O Si Si O O Hf Hf O O O Hf Hf O O O O Hf Hf O Hf O Hf Hf O O O O O O O Hf Hf O O O O O O O O O Hf Hf O O O Hf Hf O O Hf O Hf O O O O Hf O Hf Hf O Hf Hf O O O O O Hf O Hf O O O O Dy O O O O Ba O Ba O O O Dy O Ba Dy Dy Ba", "tags": "000011001110110101010000001100001000010110110011101011110100011001001010111221221112122122212111212211112111122112121222212221112221122212121221111111111111111111", "positions_angstrom": [[2.664, 7.051, 7.235], [5.564, 3.476, 7.707], [6.219, 0.589, 6.737], [2.446, 10.055, 8.647], [1.382, 6.242, 12.463], [6.787, 10.236, 12.459], [6.163, 3.412, 6.206], [1.375, 8.033, 5.202], [5.148, 8.618, 11.097], [6.436, 6.592, 9.718], [8.247, 8.808, 14.112], [8.824, 4.387, 7.024], [1.804, 4.697, 12.01], [4.334, 2.244, 11.365], [7.292, 1.156, 7.849], [8.949, 8.857, 11.562], [5.41, 6.345, 5.713], [3.906, 7.061, 9.618], [6.736, 7.254, 5.403], [9.432, 10.216, 8.87], [0.376, 8.959, 7.454], [8.032, 5.595, 7.704], [9.531, 3.603, 8.265], [0.558, 3.048, 8.287], [3.46, 4.846, 8.285], [6.916, 9.828, 6.002], [5.198, 2.767, 12.59], [6.898, 10.175, 9.858], [0.179, 8.973, 5.856], [4.008, 6.889, 5.019], [3.392, 2.081, 8.307], [5.607, 4.732, 5.389], [1.429, 3.257, 11.342], [7.649, 8.38, 6.194], [3.836, 6.4, 8.162], [9.908, 4.815, 5.884], [5.872, 1.86, 5.74], [8.331, 9.726, 12.808], [5.21, 6.528, 7.311], [0.86, 8.515, 10.029], [9.938, 1.232, 11.394], [7.77, 8.082, 7.805], [5.153, 7.005, 10.682], [7.905, 6.647, 12.379], [9.162, 8.438, 5.557], [3.307, 0.58, 7.684], [7.75, 6.793, 8.758], [9.265, 0.568, 12.737], [0.663, 0.472, 10.674], [0.934, 4.253, 5.778], [1.396, 6.452, 14.058], [4.21, 3.451, 8.57], [8.1, 0.547, 9.169], [2.731, 2.318, 11.659], [0.5, 9.604, 8.933], [5.914, 10.056, 11.117], [0.987, 2.714, 5.157], [4.71, 3.263, 10.127], [1.383, 4.032, 7.308], [1.86, 5.415, 5.145], [4.829, 0.07, 7.433], [1.199, 3.263, 9.74], [8.654, 1.603, 10.354], [2.594, 0.757, 6.229], [7.766, 3.491, 6.225], [0.028, 2.683, 11.954], [0.278, 0.039, 5.349], [2.464, 6.873, 5.615], [8.914, 6.787, 9.871], [0.528, 1.597, 7.538], [9.072, 7.252, 11.424], [1.073, 1.298, 6.008], [2.424, 8.244, 15.949], [2.186, 1.136, 16.51], [8.571, 5.55, 19.804], [2.529, 8.745, 23.561], [1.059, 8.748, 22.167], [2.611, 10.199, 19.372], [9.03, 8.756, 21.96], [2.531, 1.743, 23.56], [9.414, 8.829, 19.695], [7.766, 9.936, 19.188], [5.092, 5.972, 11.883], [1.384, 10.496, 23.981], [1.729, 5.428, 17.241], [2.53, 5.241, 23.558], [10.447, 3.494, 22.445], [10.273, 0.124, 20.317], [7.784, 5.246, 23.545], [3.828, 6.994, 23.93], [5.193, 6.995, 22.455], [3.494, 1.657, 19.907], [3.827, 10.494, 23.936], [9.752, 5.339, 18.244], [2.869, 9.661, 13.268], [10.498, 9.035, 18.039], [9.03, 1.745, 21.963], [4.583, 8.164, 17.978], [1.062, 5.244, 22.162], [5.191, 10.495, 22.457], [4.705, 5.092, 19.744], [4.995, 7.022, 20.391], [4.506, 5.179, 17.747], [5.019, 0.034, 20.224], [3.776, 8.749, 21.974], [10.351, 6.906, 20.323], [1.795, 2.046, 18.999], [6.21, 10.429, 17.061], [4.962, 3.243, 20.437], [6.306, 8.746, 22.161], [5.194, 3.494, 22.454], [3.308, 6.749, 17.035], [10.179, 3.735, 20.259], [6.308, 1.743, 22.168], [8.038, 7.389, 19.198], [10.449, 6.995, 22.443], [6.84, 7.144, 14.179], [9.081, 6.998, 23.913], [6.637, 10.493, 23.979], [7.783, 8.746, 23.546], [9.034, 5.247, 21.96], [3.127, 7.872, 14.092], [1.383, 3.495, 23.981], [9.079, 10.498, 23.923], [3.78, 1.742, 21.974], [4.557, 1.94, 18.238], [1.137, 5.473, 19.216], [6.497, 5.115, 14.203], [7.785, 1.744, 23.55], [10.445, 10.498, 22.448], [3.828, 3.491, 23.93], [3.707, 8.56, 19.775], [9.444, 1.933, 19.653], [6.308, 5.246, 22.16], [6.638, 3.499, 23.976], [1.386, 6.992, 23.976], [2.729, 4.329, 19.513], [9.078, 3.497, 23.916], [1.158, 0.357, 17.967], [3.78, 5.241, 21.974], [6.324, 0.835, 18.78], [1.062, 1.746, 22.165], [6.639, 6.997, 23.974], [6.765, 4.998, 19.272], [7.621, 2.312, 18.996], [2.908, 3.234, 17.216], [5.169, 8.165, 14.178], [2.431, 7.123, 19.141], [2.538, 7.312, 12.054], [7.421, 7.039, 16.083], [6.75, 4.23, 16.798], [10.018, 1.465, 17.873], [10.31, 7.175, 16.116], [4.237, 3.17, 15.502], [4.66, 0.641, 11.029], [10.426, 6.51, 11.866], [2.466, 9.426, 11.119], [3.871, 6.149, 15.216], [4.316, 0.509, 15.204], [6.741, 8.375, 17.67], [4.453, 4.529, 13.883], [7.221, 4.276, 11.622]]}, "structure_after_r2SCAN": {"cell_angstrom": [10.5, 10.5, 29.0], "elements": "O O Si O Si O Si O O O O Si O Si O O Si O O O O O O Si O O O O Si O O O Si Si Si O O Si O O Si O Si O O Si Si O O Si O Si Si O Si Si O O O O O O O O O O O Si O O Si Si O O Hf Hf O O O Hf Hf O O O O Hf Hf O Hf O Hf Hf O O O O O O O Hf Hf O O O O O O O O O Hf Hf O O O Hf Hf O O Hf O Hf O O O O Hf O Hf Hf O Hf Hf O O O O O Hf O Hf O O O O Dy O O O O Ba O Ba O O O Dy O Ba Dy Dy Ba", "tags": "000011001110110101010000001100001000010110110011101011110100011001001010111221221112122122212111212211112111122112121222212221112221122212121221111111111111111111", "positions_angstrom": [[2.664, 7.051, 7.235], [5.564, 3.476, 7.707], [6.219, 0.589, 6.737], [2.446, 10.055, 8.647], [1.403, 6.154, 12.424], [6.872, 10.223, 12.395], [6.163, 3.412, 6.206], [1.375, 8.033, 5.202], [5.208, 8.554, 11.108], [6.46, 6.571, 9.674], [8.325, 8.742, 14.024], [8.824, 4.387, 7.024], [1.825, 4.578, 12.07], [4.374, 2.165, 11.315], [7.292, 1.156, 7.849], [8.968, 8.776, 11.463], [5.41, 6.345, 5.713], [3.931, 7.114, 9.595], [6.736, 7.254, 5.403], [9.326, 10.11, 8.786], [0.376, 8.959, 7.454], [8.032, 5.595, 7.704], [9.531, 3.603, 8.265], [0.558, 3.048, 8.287], [3.46, 4.846, 8.285], [6.916, 9.828, 6.002], [5.263, 2.666, 12.528], [6.872, 10.09, 9.792], [0.179, 8.973, 5.856], [4.008, 6.889, 5.019], [3.392, 2.081, 8.307], [5.607, 4.732, 5.389], [1.479, 3.178, 11.315], [7.649, 8.38, 6.194], [3.836, 6.4, 8.162], [9.908, 4.815, 5.884], [5.872, 1.86, 5.74], [8.403, 9.651, 12.722], [5.21, 6.528, 7.311], [0.834, 8.454, 9.984], [9.958, 1.138, 11.25], [7.77, 8.082, 7.805], [5.204, 6.964, 10.645], [7.945, 6.582, 12.29], [9.162, 8.438, 5.557], [3.307, 0.58, 7.684], [7.774, 6.79, 8.739], [9.388, 0.446, 12.618], [0.588, 0.411, 10.341], [0.934, 4.253, 5.778], [1.368, 6.486, 13.988], [4.21, 3.451, 8.57], [8.06, 0.486, 9.133], [2.77, 2.226, 11.588], [0.433, 9.632, 8.973], [5.95, 10.005, 11.092], [0.987, 2.714, 5.157], [4.727, 3.236, 10.111], [1.383, 4.032, 7.308], [1.86, 5.415, 5.145], [4.829, 0.07, 7.433], [1.234, 3.282, 9.721], [8.619, 1.54, 10.31], [2.594, 0.757, 6.229], [7.766, 3.491, 6.225], [0.093, 2.531, 11.863], [0.278, 0.039, 5.349], [2.464, 6.873, 5.615], [8.962, 6.726, 9.805], [0.528, 1.597, 7.538], [9.13, 7.173, 11.352], [1.073, 1.298, 6.008], [2.534, 8.28, 15.797], [2.398, 1.174, 16.242], [8.75, 5.607, 19.537], [2.795, 8.829, 23.276], [1.325, 8.832, 21.882], [2.855, 10.25, 19.091], [9.295, 8.84, 21.675], [2.797, 1.827, 23.275], [9.62, 8.892, 19.452], [7.939, 9.956, 18.995], [5.123, 5.882, 11.789], [1.649, 10.58, 23.696], [1.886, 5.412, 17.076], [2.796, 5.325, 23.273], [10.713, 3.578, 22.16], [10.522, 0.184, 20.029], [8.05, 5.33, 23.26], [4.094, 7.078, 23.645], [5.459, 7.079, 22.17], [3.712, 1.751, 19.639], [4.093, 10.578, 23.651], [9.916, 5.313, 18.002], [2.926, 9.593, 13.0], [10.709, 9.063, 17.798], [9.296, 1.829, 21.678], [4.698, 8.219, 17.714], [1.328, 5.328, 21.877], [5.457, 10.579, 22.172], [4.893, 5.174, 19.495], [5.282, 7.123, 20.095], [4.656, 5.218, 17.503], [5.248, 0.136, 19.97], [4.042, 8.833, 21.69], [10.58, 6.957, 20.041], [1.96, 2.049, 18.736], [6.433, 10.474, 16.855], [5.237, 3.33, 20.151], [6.571, 8.83, 21.876], [5.46, 3.578, 22.169], [3.429, 6.756, 16.854], [10.496, 3.812, 19.99], [6.573, 1.827, 21.883], [8.298, 7.435, 18.89], [10.714, 7.079, 22.158], [6.885, 7.106, 14.084], [9.346, 7.082, 23.628], [6.903, 10.577, 23.694], [8.048, 8.83, 23.261], [9.299, 5.331, 21.675], [3.168, 7.877, 13.953], [1.649, 3.579, 23.696], [9.344, 10.582, 23.638], [4.045, 1.826, 21.689], [4.774, 2.006, 17.979], [1.315, 5.412, 19.04], [6.557, 5.078, 14.054], [8.051, 1.828, 23.266], [10.711, 10.582, 22.163], [4.093, 3.575, 23.645], [3.874, 8.587, 19.533], [9.763, 1.998, 19.349], [6.573, 5.33, 21.875], [6.904, 3.583, 23.691], [1.652, 7.076, 23.691], [2.95, 4.262, 19.282], [9.344, 3.581, 23.631], [1.384, 0.358, 17.685], [4.045, 5.325, 21.689], [6.571, 0.906, 18.56], [1.327, 1.83, 21.88], [6.905, 7.081, 23.689], [6.944, 5.098, 18.986], [7.91, 2.359, 18.765], [3.065, 3.264, 16.991], [5.233, 8.162, 14.072], [2.681, 7.062, 18.995], [2.594, 7.148, 11.947], [7.469, 6.987, 15.959], [6.86, 4.152, 16.591], [10.23, 1.455, 17.562], [10.342, 7.177, 16.02], [4.445, 3.168, 15.332], [4.709, 0.58, 10.965], [10.463, 6.38, 11.768], [2.635, 9.156, 10.882], [3.889, 6.126, 15.0], [4.521, 0.507, 15.018], [6.86, 8.403, 17.516], [4.514, 4.508, 13.72], [7.273, 4.201, 11.541]]}, "notes_on_the_results": {"known_limit": "Where our DFT code holds a lanthanide's 4f shell in the core, it uses pslibrary's PAW files with an added f projector. That projector was set by agreement with VASP, so a repeat in VASP isn't wholly independent. "}, "run_times": ["melt and quench of 2 cells with the learned potential PET-MAD, 64 runs (162 atoms): 2,044 to 5,319 s each on 4 vCPUs (AMD EPYC, Intel Xeon).", "r²SCAN relaxation in our DFT code, 128 runs (162 atoms): 120 to 1,355 s each on 16 vCPUs (AMD EPYC, Intel Xeon).", "HSE06 single point in our DFT code, 4 runs (162 atoms): 487 to 841 s each on 16 vCPUs (AMD EPYC)."]}